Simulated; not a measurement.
{"formula": "RbHg2TcBr8", "space_group": "P-1", "property": "electric field gradients and quadrupole couplings", "method": {"name": "r²SCAN+rVV10", "program": "dft", "known_error": "These runs use the DFT code's usual PAW data, as the ground state did."}, "notes": ["The gradients are for atoms at rest. Vzz is the tensor's principal value of largest size. A coupling is the size of eQVzz/h, for the isotope's tabulated quadrupole moment Q (Stone, IAEA, INDC(NDS)-0833, 2021). A site's number counts its element's sites in the structure's order.", "Spin–orbit coupling is left out, which can move the gradients at and beside Hg. In our tests it moved some heavy elements' by next to nothing, and Bi's in Bi₂Se₃ by over half.", "We haven't compared a gradient at Hg with measurement, so the known error doesn't cover it.", "The gradients are those of the magnetic state, whose order, uneven filling of the orbitals or slight distortion can give a site a gradient or an asymmetry that the structure's symmetry forbids. Where it makes a site's atoms differ, the largest is given. An NQR line leaves out the hyperfine field of that order, which would split it.", "The remaining notes are on the crystal's structure and ground state.", "Without a U, the gap in r²SCAN+rVV10 of a compound with moments on an open d shell can be several times too narrow.", "r²SCAN+rVV10 can choose the wrong magnetic order, or give one to a crystal that really has none."], "caution": "Some of these results are doubtful; see the notes after them.", "values": {"sites": {"Rb": {"Vzz_1e21_V_per_m2": -3.49, "asymmetry": 0.58, "isotope": "87Rb", "quadrupole_coupling_size_MHz": 11.3, "highest_NQR_line_MHz": 5.94}, "Hg": {"Vzz_1e21_V_per_m2": -19.3, "asymmetry": 0.82, "Vzz_axis": "at 14° to its shortest bond (to Br)", "isotope": "201Hg", "quadrupole_coupling_size_MHz": 181, "highest_NQR_line_MHz": 99.9}, "Tc": {"Vzz_1e21_V_per_m2": 16.8, "asymmetry": 0.17, "isotope": "99Tc", "quadrupole_coupling_size_MHz": 52.4, "highest_NQR_line_MHz": 8.71}, "Br1": {"Vzz_1e21_V_per_m2": -23.4, "asymmetry": 0.99, "isotope": "79Br", "quadrupole_coupling_size_MHz": 175, "highest_NQR_line_MHz": 101}, "Br2": {"Vzz_1e21_V_per_m2": -22.1, "asymmetry": 0.84, "isotope": "79Br", "quadrupole_coupling_size_MHz": 165, "highest_NQR_line_MHz": 91.6}, "Br3": {"Vzz_1e21_V_per_m2": -25.9, "asymmetry": 0.54, "isotope": "79Br", "quadrupole_coupling_size_MHz": 193, "highest_NQR_line_MHz": 101}, "Br4": {"Vzz_1e21_V_per_m2": 25.7, "asymmetry": 0.49, "isotope": "79Br", "quadrupole_coupling_size_MHz": 192, "highest_NQR_line_MHz": 99.7}}}, "structure": {"cell": {"a": 6.71, "b": 6.743, "c": 8.776, "alpha": 72.88, "beta": 82.39, "gamma": 81.12}, "sites": [["Rb", "1a", 0, 0, 0], ["Hg", "2i", 0.4969, 0.548, 0.2229], ["Tc", "1g", 0, 0.5, 0.5], ["Br", "2i", 0.0754, 0.5329, 0.7691], ["Br", "2i", 0.1855, 0.8092, 0.3561], ["Br", "2i", 0.329, 0.2719, 0.4833], ["Br", "2i", 0.5026, 0.7898, 0.9225]], "relaxed_in": "r²SCAN+rVV10", "starting_structure": "a calculated one from the Alexandria database"}, "ground_state": {"method": "r²SCAN+rVV10", "program": "dft", "energy_above_hull_meV_per_atom": 62, "magnetic_order": "antiferromagnetic", "kind_of_order_is_decided_in_this_method": false}, "notes_on_the_results": {"notes": ["Where the asymmetry is near 1, Vzz's sign and axis say little.", "The remaining notes are on the crystal's structure and ground state.", "The crystal's relaxation moved far from the starting structure.", "Started from a learned potential's guess instead, DFT relaxes the crystal into another form, with space group P-1 and 29.65 Å³ per atom, which is 7 meV per atom lower, and which the energy above the hull doesn't count.", "The magnetic order is undecided, since the lowest states are too close to rank with confidence.", "The gap depends on the order: in r²SCAN+rVV10 and on the same k-points, another state, with a net moment of 2.0 μB per formula unit, has a gap that is 0.05 eV narrower."]}, "run_times": {"this_property": ["r²SCAN+rVV10 single point with electric field gradients (24 atoms, 60 k-points, spin-polarised): 27 s on 16 vCPUs (Intel Xeon)."]}}